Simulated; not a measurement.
{"formula": "Rb2PtI6", "space_group": "Fm-3m", "property": "electric field gradients and quadrupole couplings", "method": {"name": "r²SCAN+rVV10", "program": "dft", "known_error": "In our tests on 74 crystals, 83 quadrupole couplings of various elements lay typically 10% from the measured ones, and within 25% four times in five, though small ones can be far off."}, "notes": ["The gradients are for atoms at rest. Vzz is the tensor's principal value of largest size. A coupling is the size of eQVzz/h, for the isotope's tabulated quadrupole moment Q (Stone, IAEA, INDC(NDS)-0833, 2021).", "Spin–orbit coupling is left out, which can move the gradients at and beside Pt and I. In our tests it moved some heavy elements' by next to nothing, and Bi's in Bi₂Se₃ by over half."], "caution": "The crystal's structure or ground state is in some doubt; see the notes after the results.", "structure": {"cell": {"a": 11.178}, "sites": [["Rb", "8c", 0.25, 0.25, 0.25], ["Pt", "4a", 0, 0, 0], ["I", "24e", 0.2403, 0, 0]], "relaxed_in": "r²SCAN+rVV10", "starting_structure": "a measured one from the Crystallography Open Database"}, "values": {"sites": {"Rb": {"Vzz_1e21_V_per_m2": 0.0}, "Pt": {"Vzz_1e21_V_per_m2": 0.0}, "I": {"Vzz_1e21_V_per_m2": 80.9, "asymmetry": 0.0, "Vzz_axis": "along ⟨100⟩ (towards a neighbouring Pt)", "isotope": "127I", "quadrupole_coupling_size_MHz": 1346, "highest_NQR_line_MHz": 404}}}, "ground_state": {"method": "r²SCAN+rVV10", "program": "dft", "energy_above_hull_meV_per_atom": 0, "magnetic_order": "none"}, "notes_on_the_results": {"notes": ["Among the atoms of I, Vzz lies along 3 different directions.", "By Löwdin's projections, I's p orbital along the axis of Vzz holds 1.43 electrons, and the two across it 1.95 each on average. These counts move charge from anions to cations, so they compare only between sites with like neighbours, and to about 0.03 electron. In our tests such counts followed large changes of a gradient, but not always those of about 10%.", "The remaining notes are on the crystal's structure and ground state.", "An estimate puts this formula's other structure higher. It rests on a stored DFT result in the DFT code's r²SCAN, shifted by a fit to the scale of the DFT code's r²SCAN+rVV10. Only the shift depends on a structure that a learned potential relaxed.", "In r²SCAN+rVV10, a gap as narrow as this crystal's is often half the real one, or less."]}, "run_times": {"this_property": ["r²SCAN+rVV10 single point with electric field gradients (9 atoms, 5×5×5 k-mesh): 24 s on 4 vCPUs (Intel Xeon).", "r²SCAN+rVV10 single point (9 atoms, 5×5×5 k-mesh): 19 s on 4 vCPUs (AMD EPYC).", "Together these used 2.9 vCPU-minutes."]}}